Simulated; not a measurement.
{"material": "bilayer NbSe₂ (group 160)", "family": "van der Waals bilayers", "design": {"layer": "NbSe2 (group 160)"}, "joint": "bilayer NbSe₂ (group 160)", "method": "Two layers in vacuum, at 0 K, with their atoms and lattice relaxed in r²SCAN+rVV10 (PAW, 500 eV, and 700 eV for the lattice). They are also pressed up to 1.2 Å closer and relaxed again, and the lower minimum is kept. Stiffnesses are those between the layers' centres of mass, with each plane of atoms free to move as a whole, and that for shear is the mean of two directions. The parted layers keep the joint's lattice. Where a crystal has two unlike gaps that alternate, only one is calculated. Band gaps are found on a k-mesh, where any spin–orbit shift is r²SCAN's, and any shift to HSE06 is interpolated from a mesh that may be coarser. Energies and forces have no spin–orbit coupling or dipole correction. No other stacking, magnetic order or charge-density wave is sought.", "check_against_measurements": {"summary": "Against the shear modes of few-layer graphene, hBN and 18 stacks of chalcogenides, measured by Raman scattering or pump and probe, the mean shear stiffness was 38% off in a change between two of them, and it met the check's bar only without Bi₂Te₃ (Zhao et al., 2014), which had been set aside beforehand. It was too low in every case, and by 26 to 62% in the tellurides, among them MnBi₂Te₄ (Bartram et al., 2022), the only magnet or ternary, and one crystal's softer direction was threefold off (Froehlicher et al., 2017). Against breathing modes the normal stiffness was too low in 17 of 20 crystals, and most of its error is from Bi₂Te₃ and MnBi₂Te₄, whose measurements others contradict. The gap was 0.15 Å wider on average than 26 bulk crystals' (Crystallography Open Database), or 0.08 Å without the four whose outermost atoms are pnictogens. The work of separation missed its bar, and at 0.19 J/m² off in a change did no better than predicting none.", "properties": {"shear stiffness": {"bar": "met", "least_change_taken_as_resolved": "40%"}, "normal stiffness": {"bar": "missed, with an error in a change of 76% on all 20 crystals, against a bar of 28%, and 104% for predicting no change", "least_change_taken_as_resolved": "80%"}, "gap between the layers": {"bar": "missed, with an error in a change of 0.33 Å, against a bar of 0.15, and 0.64 for predicting no change", "least_change_taken_as_resolved": "0.35 Å"}}, "failed": {"work of separation": "an error in a change of 0.19 J/m², against a bar of 0.10 and 0.19 for predicting no change"}}, "start": "The layers began as they lie in a measured crystal, of space group 160 (the Crystallography Open Database's entry 2310533; Brown and Beerntsen, Acta Crystallographica 18, 31, 1965). Their gap began at 2.93 Å. Once relaxed, they were pressed 1.2 Å closer and relaxed again, which led to the same energy, within 0.002 J/m².", "spins": "The calculation has no spin polarisation.", "k_mesh": [18, 18], "values": {"normal_stiffness_GPa_per_nm": 74.6, "breathing_mode_per_cm": 32.4, "breathing_mode_share_of_rigid_motion": 1.0, "shear_stiffness_GPa_per_nm": 17.2, "shear_modes_per_cm": [15.5, 15.5], "gap_between_outermost_nuclei_angstrom": 3.112, "nearest_atoms": "Se–Se", "nearest_distance_angstrom": 3.7, "work_of_separation_J_per_m2": 0.363, "rigid_pull_angstrom_and_J_per_m2": [[-0.359, 0.0724], [-0.179, 0.0149], [0.001, 0.0], [0.181, 0.0104], [0.361, 0.0346], [0.541, 0.065], [0.721, 0.097], [0.901, 0.128], [1.081, 0.1567]], "one_layer_as_it_lies_in_the_joint": {"method": "r²SCAN+rVV10 without spin–orbit coupling", "band_gap_eV": 0}, "bilayer": {"method": "r²SCAN+rVV10 without spin–orbit coupling", "band_gap_eV": 0}}, "structure_before_relaxing": {"lattice_angstrom": [[3.45, 0.0, 0.0], [-1.725, 2.9878, 0.0], [0.0, 0.0, 25.92]], "symbols": ["Nb", "Se", "Se", "Nb", "Se", "Se"], "positions_angstrom": [[0.0, 0.0, 9.836], [0.0, 1.992, 8.13], [0.0, 1.992, 11.496], [1.725, 0.996, 16.129], [0.0, 0.0, 14.424], [0.0, 0.0, 17.79]], "layer": [0, 0, 0, 1, 1, 1]}, "structure": {"lattice_angstrom": [[3.465, 0.0, 0.0], [-1.7325, 3.0008, 0.0], [0.0, 0.0, 25.92]], "symbols": ["Nb", "Se", "Se", "Nb", "Se", "Se"], "positions_angstrom": [[0.0, 0.0, 9.741], [0.0, 2.001, 8.076], [0.0, 2.001, 11.403], [1.732, 1.0, 16.174], [0.0, 0.0, 14.515], [0.0, 0.0, 17.843]], "layer": [0, 0, 0, 1, 1, 1]}, "run_times": ["r²SCAN+rVV10 relaxation of the lattice in the DFT code, 2 runs (6 atoms): 63 to 145 s each on 4 vCPUs (AMD EPYC).", "r²SCAN+rVV10 relaxation, 3 runs (3 to 6 atoms): 9 to 25 s each on 4 vCPUs (AMD EPYC).", "r²SCAN+rVV10 single points, 6 runs (6 atoms): 40 to 302 s each on 4 vCPUs (AMD EPYC).", "r²SCAN+rVV10 band edges, 2 runs (3 to 6 atoms): 4 to 7 s each on 16 vCPUs (AMD EPYC)."]}